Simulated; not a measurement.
{"material": "amorphous SiO₂/largely crystalline HfO₂ with an oxide layer of 75% Ga and 25% Tl", "family": "dipole layers between amorphous silica and largely crystalline hafnia", "design": {"dopant": "Tl", "codopant": "Ga", "share": 75}, "added_cations_1e14_per_cm2": {"Ga": 5.44, "Tl": 1.81}, "method": "Learned potentials made this structure. NEP89 quenched the two films, and PET-MAD relaxed them, and then, with every mass set to 25 u, melted the middle of the stack at 5000 K, held it at 3200 K for 4.5 ps, cooled it to 1400 K in 9 ps and then to 100 K, and relaxed it. r²SCAN at 500 eV (PAW, Γ point, dipole correction) then relaxed it for up to 12 steps, towards 0.12 eV/Å. Atoms tagged 0 stayed where the potentials put them, and those tagged 2 moved as one body. The undoped stacks' and crystalline oxides' values were calculated beforehand in the DFT code, with the same PAW files. A threshold shift is the vacuum step of a blank, which is the same stack with a layer of HfO₂, less this stack's.", "check_against_measurements": "This method missed its check: for six elements, differences between mean shifts were 0.32 V off, where 0.25 was allowed and predicting no change gives 0.44. That supports a large change's direction, and not its size. The other quantities are unchecked. No measured shift was compared for Ga. No measured shift was compared for Tl.", "limits": "There is no silicon channel, gate metal or fixed charge, and the layer was put at the interface by hand. The potentials have no explicit long-range electrostatics. PET-MAD's energies favour large dipoles more than r²SCAN's do, so it probably exaggerates differences between layers. The slab's free faces can set its gap. The melt's height is fixed by an assumed volume for each oxide, which the added thickness mostly repeats.", "note": "This is one small glass. Its step scatters from glass to glass by 0.6 to 1.2 V, depending on the layer, so only the mean of many is a prediction. A state's shares are as the DFT code divides it among the atoms, and another division would give other shares.", "zero_of_the_shifts": "The blank only adds HfO₂ to HfO₂, which should shift nothing, yet its vacuum step lies 0.26 ± 0.05 V from that of the stack with no layer, for an unknown cause. So the zero of these shifts is unsure by about that much, and those from the blank were mostly more negative than the measured ones.", "threshold_shift_of_all_cells_V": {"mean": -0.435, "standard_error": 0.077, "cells": 125, "mean_from_the_stack_with_no_layer": -0.174}, "r2SCAN": {"vacuum_step_hafnia_less_silica_eV": -0.07, "slab_gap_eV": 3.209, "highest_filled_state_shares": {"O": 0.95, "Si": 0.0, "Hf": 0.05, "Tl": 0.0, "Ga": 0.0}, "lowest_empty_state_shares": {"O": 0.45, "Si": 0.05, "Hf": 0.01, "Tl": 0.17, "Ga": 0.32}, "threshold_shift_V": -1.784, "largest_force_left_eV_per_angstrom": 0.077, "dopants": {"Ga": {"effective_coordination_number": 4.1, "oxygen_bond_angstrom": 1.857, "share_of_its_oxygens_on_Si": 0.48, "share_of_its_oxygens_on_Hf": 0.57}, "Tl": {"effective_coordination_number": 3.87, "oxygen_bond_angstrom": 2.655, "share_of_its_oxygens_on_Si": 0.67, "share_of_its_oxygens_on_Hf": 0.67}}, "Si_O_Si_bridges": 40, "oxygens_on_one_Si": 16, "O_O_bonds": 0}, "structure_from_the_learned_potentials": {"cell_angstrom": [10.5, 10.5, 29.0], "elements": "O O O O O O O O O O Si O O Si O Si O Si Si Si O O Si O Si Si O O O O O O O O O Si Si Si Si O O O O Si Si Si Si O O O O O O Si O Si Si Si O Si Si O O O Si O O O O O O O Hf O O Hf O O O Hf Hf O Hf O Hf Hf Hf Hf O Hf O O Hf O O O Hf Hf Hf O O O O O O O O O O O O Hf Hf O Hf Hf O O O Hf O O Hf O O O O O Hf O O O O O O Hf O O Hf O O O O Hf Tl Tl O Ga O O O O Ga O O O Ga Ga Ga Ga O O", "tags": "000000101001100110010111001110000001011111110011010100101011101010111111111211222211112211212122112222211112221211221211111121212122122122112222111111111111111111", "positions_angstrom": [[5.554, 1.892, 6.37], [6.562, 4.452, 5.861], [10.26, 9.547, 7.807], [0.335, 1.472, 8.926], [4.855, 10.169, 7.734], [3.696, 0.195, 5.393], [8.266, 5.53, 14.747], [0.95, 10.071, 5.48], [2.14, 8.358, 11.934], [6.982, 8.707, 7.835], [5.445, 3.518, 6.664], [5.117, 5.378, 17.675], [4.059, 2.068, 12.382], [2.313, 3.588, 6.297], [0.058, 5.784, 8.072], [2.029, 6.9, 11.179], [8.978, 1.937, 11.867], [0.138, 5.9, 6.458], [1.889, 1.726, 8.529], [4.842, 4.318, 16.49], [4.656, 7.613, 8.639], [0.175, 4.614, 10.502], [5.696, 1.461, 16.308], [7.846, 3.81, 10.025], [2.177, 0.62, 5.853], [10.296, 10.442, 9.135], [8.589, 2.701, 15.099], [2.108, 0.483, 12.042], [6.74, 1.628, 10.672], [8.821, 9.131, 5.776], [3.919, 3.954, 6.206], [5.776, 3.847, 8.254], [0.394, 7.495, 6.108], [2.238, 0.575, 7.462], [6.264, 9.827, 5.594], [4.432, 1.145, 13.708], [7.304, 8.705, 6.221], [2.637, 1.934, 11.569], [10.234, 5.978, 9.648], [0.461, 5.626, 15.491], [8.686, 0.099, 9.494], [5.957, 5.673, 10.016], [3.325, 6.295, 10.421], [0.76, 4.483, 12.002], [7.601, 5.665, 6.304], [6.919, 4.729, 9.058], [7.38, 0.186, 10.38], [5.171, 7.71, 11.399], [7.612, 5.646, 7.926], [1.748, 5.767, 12.312], [9.173, 5.46, 5.857], [10.483, 9.778, 12.889], [2.057, 3.175, 7.845], [10.387, 9.056, 6.264], [0.577, 9.748, 10.329], [5.102, 0.3, 6.25], [4.807, 6.79, 10.1], [5.566, 8.991, 8.6], [8.796, 6.477, 10.044], [1.198, 9.698, 11.812], [7.695, 2.82, 11.328], [7.103, 7.134, 5.767], [6.09, 4.566, 15.411], [1.957, 2.213, 5.431], [9.861, 5.84, 14.363], [1.336, 4.87, 5.947], [6.039, 9.751, 9.99], [7.069, 3.678, 12.543], [1.612, 3.103, 12.073], [0.856, 7.075, 10.125], [2.75, 1.822, 9.934], [7.6, 9.91, 11.833], [6.523, 2.484, 19.267], [10.05, 1.545, 17.86], [8.302, 6.758, 19.914], [1.34, 7.1, 22.074], [4.864, 6.828, 19.926], [7.629, 4.085, 19.009], [8.339, 5.735, 23.55], [10.09, 4.436, 23.179], [4.842, 1.851, 22.077], [4.842, 5.732, 23.546], [10.11, 5.795, 19.467], [8.241, 1.687, 19.986], [1.748, 4.859, 16.752], [8.986, 1.165, 16.174], [6.588, 9.684, 23.176], [6.592, 4.439, 23.177], [7.092, 1.453, 17.183], [8.36, 8.252, 18.2], [6.588, 8.212, 21.784], [1.393, 6.68, 19.939], [1.339, 1.85, 22.078], [1.129, 9.719, 19.348], [1.338, 8.54, 23.599], [8.337, 0.482, 23.554], [4.973, 8.727, 17.201], [9.953, 0.458, 19.57], [10.087, 9.686, 23.177], [3.09, 2.961, 21.793], [10.09, 2.962, 21.791], [8.336, 8.541, 23.596], [4.843, 3.292, 23.604], [4.91, 10.173, 13.201], [2.71, 6.47, 17.745], [5.16, 4.129, 19.832], [3.151, 1.016, 14.632], [4.836, 0.482, 23.549], [10.09, 8.211, 21.787], [3.089, 8.213, 21.787], [2.618, 3.893, 18.468], [8.339, 7.1, 22.072], [3.522, 5.351, 19.476], [1.314, 1.735, 19.953], [4.838, 7.1, 22.072], [3.091, 4.436, 23.179], [10.216, 7.244, 18.08], [1.34, 5.731, 23.548], [4.982, 0.047, 16.519], [6.538, 5.694, 19.322], [9.081, 9.408, 16.706], [3.481, 4.627, 15.707], [1.583, 8.122, 18.182], [5.625, 7.552, 15.663], [8.34, 3.293, 23.604], [1.361, 8.59, 16.225], [10.087, 5.683, 21.592], [1.264, 2.995, 16.28], [8.34, 1.849, 22.079], [4.753, 1.437, 19.808], [1.339, 3.289, 23.607], [3.082, 0.434, 21.593], [8.791, 9.453, 19.627], [3.09, 5.685, 21.593], [10.085, 0.433, 21.594], [2.994, 0.421, 19.399], [4.839, 8.54, 23.6], [6.587, 0.434, 21.593], [10.295, 9.114, 15.104], [3.456, 9.118, 18.487], [1.336, 0.481, 23.551], [6.591, 5.684, 21.589], [6.592, 2.962, 21.79], [3.088, 9.687, 23.177], [7.786, 6.701, 12.038], [3.297, 7.166, 14.454], [5.01, 2.772, 17.043], [5.792, 9.259, 12.006], [10.091, 4.752, 13.126], [2.423, 1.165, 17.662], [0.359, 0.567, 15.374], [5.667, 1.77, 14.67], [7.461, 3.804, 14.307], [9.878, 7.418, 14.039], [6.445, 8.805, 18.321], [8.526, 10.417, 14.534], [1.938, 1.345, 15.883], [6.867, 6.24, 15.884], [8.948, 0.414, 12.876], [1.132, 2.637, 18.256], [7.561, 6.432, 17.528], [0.186, 4.367, 18.294]]}, "structure_after_r2SCAN": {"cell_angstrom": [10.5, 10.5, 29.0], "elements": "O O O O O O O O O O Si O O Si O Si O Si Si Si O O Si O Si Si O O O O O O O O O Si Si Si Si O O O O Si Si Si Si O O O O O O Si O Si Si Si O Si Si O O O Si O O O O O O O Hf O O Hf O O O Hf Hf O Hf O Hf Hf Hf Hf O Hf O O Hf O O O Hf Hf Hf O O O O O O O O O O O O Hf Hf O Hf Hf O O O Hf O O Hf O O O O O Hf O O O O O O Hf O O Hf O O O O Hf Tl Tl O Ga O O O O Ga O O O Ga Ga Ga Ga O O", "tags": "000000101001100110010111001110000001011111110011010100101011101010111111111211222211112211212122112222211112221211221211111121212122122122112222111111111111111111", "positions_angstrom": [[5.554, 1.892, 6.37], [6.562, 4.452, 5.861], [10.26, 9.547, 7.807], [0.335, 1.472, 8.926], [4.855, 10.169, 7.734], [3.696, 0.195, 5.393], [8.271, 5.228, 14.663], [0.95, 10.071, 5.48], [2.155, 8.276, 11.903], [6.982, 8.707, 7.835], [5.445, 3.518, 6.664], [5.099, 4.952, 17.602], [4.139, 1.93, 12.292], [2.313, 3.588, 6.297], [0.058, 5.784, 8.072], [2.014, 6.827, 11.154], [8.949, 1.806, 11.822], [0.138, 5.9, 6.458], [1.889, 1.726, 8.529], [4.825, 3.921, 16.398], [4.656, 7.613, 8.639], [0.248, 4.504, 10.408], [5.781, 1.135, 16.157], [7.836, 3.744, 9.978], [2.177, 0.62, 5.853], [10.296, 10.442, 9.135], [8.669, 2.403, 14.957], [2.1, 0.405, 12.038], [6.719, 1.568, 10.612], [8.821, 9.131, 5.776], [3.919, 3.954, 6.206], [5.776, 3.847, 8.254], [0.394, 7.495, 6.108], [2.238, 0.575, 7.462], [6.264, 9.827, 5.594], [4.499, 1.005, 13.616], [7.304, 8.705, 6.221], [2.693, 1.82, 11.533], [10.232, 5.889, 9.652], [0.463, 5.268, 15.392], [8.699, 0.04, 9.519], [5.945, 5.65, 10.004], [3.28, 6.239, 10.331], [0.805, 4.35, 11.917], [7.601, 5.665, 6.304], [6.919, 4.729, 9.058], [7.383, 0.131, 10.395], [5.096, 7.629, 11.39], [7.612, 5.646, 7.926], [1.745, 5.661, 12.26], [9.173, 5.46, 5.857], [10.454, 9.599, 12.784], [2.057, 3.175, 7.845], [10.387, 9.056, 6.264], [0.655, 9.716, 10.254], [5.102, 0.3, 6.25], [4.774, 6.746, 10.073], [5.566, 8.991, 8.6], [8.778, 6.302, 10.1], [1.21, 9.61, 11.762], [7.693, 2.735, 11.27], [7.103, 7.134, 5.767], [6.072, 4.228, 15.327], [1.957, 2.213, 5.431], [9.861, 5.535, 14.281], [1.336, 4.87, 5.947], [6.055, 9.682, 10.0], [7.063, 3.566, 12.491], [1.695, 3.009, 12.013], [0.79, 7.024, 10.162], [2.786, 1.734, 9.899], [7.593, 9.858, 11.846], [6.564, 2.007, 19.238], [10.106, 1.097, 17.807], [8.331, 6.265, 19.813], [1.381, 6.538, 21.984], [4.904, 6.335, 19.836], [7.66, 3.59, 18.876], [8.381, 5.172, 23.46], [10.132, 3.873, 23.089], [4.884, 1.289, 21.988], [4.884, 5.169, 23.457], [10.147, 5.338, 19.39], [8.292, 1.167, 19.892], [1.697, 4.414, 16.674], [9.075, 0.894, 16.092], [6.63, 9.122, 23.086], [6.634, 3.876, 23.087], [7.166, 1.101, 17.033], [8.411, 7.816, 18.096], [6.63, 7.649, 21.695], [1.45, 6.171, 19.843], [1.38, 1.287, 21.989], [1.198, 9.223, 19.255], [1.38, 7.978, 23.51], [8.379, -0.08, 23.464], [5.067, 8.435, 17.042], [10.0, -0.047, 19.488], [10.129, 9.123, 23.088], [3.132, 2.398, 21.703], [10.132, 2.399, 21.701], [8.378, 7.978, 23.507], [4.885, 2.729, 23.514], [4.874, 10.01, 13.128], [2.694, 5.997, 17.632], [5.19, 3.635, 19.73], [3.244, 0.997, 14.568], [4.878, -0.08, 23.459], [10.132, 7.649, 21.697], [3.131, 7.65, 21.697], [2.638, 3.432, 18.36], [8.381, 6.537, 21.982], [3.539, 4.889, 19.372], [1.363, 1.228, 19.87], [4.88, 6.537, 21.983], [3.132, 3.873, 23.09], [10.256, 6.779, 17.977], [1.382, 5.168, 23.458], [5.058, -0.283, 16.266], [6.566, 5.191, 19.236], [9.152, 9.016, 16.634], [3.447, 4.195, 15.626], [1.62, 7.661, 18.046], [5.636, 7.204, 15.541], [8.382, 2.73, 23.514], [1.388, 8.19, 16.1], [10.129, 5.12, 21.502], [1.192, 2.565, 16.208], [8.382, 1.286, 21.989], [4.799, 0.92, 19.7], [1.381, 2.727, 23.517], [3.124, -0.129, 21.503], [8.887, 8.915, 19.566], [3.131, 5.122, 21.503], [10.127, -0.129, 21.504], [3.038, -0.075, 19.306], [4.881, 7.977, 23.51], [6.628, -0.129, 21.503], [10.319, 8.789, 15.027], [3.515, 8.672, 18.302], [1.378, -0.082, 23.462], [6.633, 5.121, 21.5], [6.634, 2.4, 21.7], [3.13, 9.124, 23.088], [7.801, 6.704, 12.081], [3.249, 6.713, 14.458], [5.029, 2.376, 16.916], [5.845, 9.102, 12.014], [10.099, 4.517, 13.001], [2.474, 0.726, 17.575], [0.432, 0.203, 15.257], [5.81, 1.549, 14.532], [7.45, 3.479, 14.253], [9.893, 7.11, 13.928], [6.547, 8.548, 18.134], [8.54, 10.146, 14.502], [1.996, 0.976, 15.818], [6.852, 5.886, 15.804], [8.975, 0.304, 12.892], [1.179, 2.179, 18.207], [7.528, 6.029, 17.454], [0.193, 3.904, 18.226]]}, "run_times": ["melt and quench of 2 cells with the learned potential PET-MAD, 64 runs (162 atoms): 3,101 to 7,456 s each on 4 vCPUs (AMD EPYC, Intel Xeon).", "r²SCAN relaxation, 126 runs (162 atoms): 112 to 1,014 s each on 16 vCPUs (AMD EPYC, Intel Xeon).", "HSE06 single point, 4 runs (162 atoms): 435 to 557 s each on 16 vCPUs (AMD EPYC)."]}